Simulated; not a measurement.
{"formula": "Ta3N5", "space_group": "Cmcm", "property": "a calculation that gave no result", "of": {"calculation": "a core-hole calculation", "settings": {"element": "Ta"}}, "method": {"name": "a core-hole calculation, for the crystal as relaxed in r²SCAN", "program": "VASP 6.6.1"}, "notes": ["The remaining notes are on the crystal's structure and ground state.", "The gap in r²SCAN is typically 20 to 30% too narrow, by our tests."], "structure": {"cell": {"a": 3.873, "b": 10.261, "c": 10.296}, "sites": [["Ta", "4c", 0, 0.1968, 0.25], ["Ta", "8f", 0, 0.1333, 0.56], ["N", "4c", 0, 0.763, 0.25], ["N", "8f", 0, 0.047, 0.1188], ["N", "8f", 0, 0.3079, 0.0741]], "relaxed_in": "r²SCAN", "starting_structure": "a measured one from the Crystallography Open Database"}, "ground_state": {"method": "r²SCAN", "program": "our DFT code", "energy_above_hull_meV_per_atom": 0, "magnetic_order": "none"}, "notes_on_the_results": {"notes": ["The electrons did not reach self-consistency."]}, "run_times": {"this_calculation": ["VASP, r²SCAN ground state with its core levels (16 atoms, 180 k-points): 2.2 min on 16 vCPUs (AMD EPYC).", "VASP, r²SCAN ΔSCF core-level binding energy from a ground state and a core-hole run, with its SCF unconverged (80 atoms, 8 k-points): 2.6 h on 16 vCPUs (AMD EPYC).", "Together these used 42 vCPU-hours."]}}